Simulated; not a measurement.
{"formula": "PdInGa4", "space_group": "I4/mcm", "property": "electric field gradients and quadrupole couplings", "method": {"name": "r²SCAN", "program": "our DFT code", "known_error": "In our tests on 74 crystals, 83 quadrupole couplings of various elements lay typically 10% from the measured ones, and within 25% four times in five, though small ones can be far off."}, "notes": ["The gradients are for atoms at rest. Vzz is the tensor's principal value of largest size. A coupling is the size of eQVzz/h, for the isotope's tabulated quadrupole moment Q (Stone, IAEA, INDC(NDS)-0833, 2021).", "Spin–orbit coupling is left out, which can move the gradients at and beside In. In our tests it moved some heavy elements' by next to nothing, and Bi's in Bi₂Se₃ by over half.", "The gradient at Pd is what is left of large parts that cancel. In our repeats of gradients over 0.3 × 10²¹ V/m² that passed our other checks, our DFT code's and VASP's sizes differed by over a quarter at 3 of 36 sites of Pd and 12 of 55 of Pt."], "caution": "Some of these results are doubtful; see the notes after them.", "values": {"sites": {"Pd": {"Vzz_1e21_V_per_m2": 1.81, "asymmetry": 0.0, "isotope": "105Pd", "quadrupole_coupling_size_MHz": 29.0, "highest_NQR_line_MHz": 8.69}, "In": {"Vzz_1e21_V_per_m2": -14.7, "asymmetry": 0.0, "isotope": "115In", "quadrupole_coupling_size_MHz": 274, "highest_NQR_line_MHz": 45.6}, "Ga": {"Vzz_1e21_V_per_m2": 2.56, "asymmetry": 0.33, "Vzz_axis": "at 73° to its shortest bond (to Ga)", "isotope": "69Ga", "quadrupole_coupling_size_MHz": 10.6, "highest_NQR_line_MHz": 5.4}}}, "structure": {"cell": {"a": 6.478, "c": 10.609}, "sites": [["Pd", "4a", 0, 0, 0.25], ["In", "4c", 0, 0, 0], ["Ga", "16l", 0.143, 0.643, 0.1478]], "relaxed_in": "r²SCAN", "starting_structure": "a calculated one from the Alexandria database"}, "ground_state": {"method": "r²SCAN", "program": "our DFT code", "energy_above_hull_meV_per_atom": 68, "magnetic_order": "none"}, "notes_on_the_results": {"notes": ["By Löwdin's projections, Ga's p orbital along the axis of Vzz holds 0.62 electrons, and the two across it 0.66 each on average. These counts move charge from anions to cations, so they compare only between sites with like neighbours, and to about 0.03 electron. In our tests an imbalance of under 0.2 electron followed the gradient poorly.", "At Pd and In, a coarser mesh of k-points may change the gradient by up to a quarter, or by 0.04 × 10²¹ V/m² where it is small."]}, "run_times": {"this_property": ["Our DFT code, r²SCAN single point with electric field gradients (12 atoms, 800 k-points): 13 s on 16 vCPUs (AMD EPYC).", "Our DFT code, r²SCAN single point with electric field gradients (12 atoms, 432 k-points): 20 s on 4 vCPUs (AMD EPYC).", "Our DFT code, r²SCAN single point (12 atoms, 432 k-points): 28 s on 4 vCPUs (AMD EPYC).", "Together these used 6.7 vCPU-minutes."]}}